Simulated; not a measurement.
{"title": "Selective deposition: the packing of a layer of SiMe₃(NMe₂) [(dimethylamino)trimethylsilane] on Mo(110), with half a layer of O in threefold hollows (2×1)", "series": [{"series": "Selective deposition: a layer of SiMe₃(NMe₂) [(dimethylamino)trimethylsilane] on each surface", "what_changes": "the surface"}, {"series": "Selective deposition: a layer of each inhibitor on Mo(110), with half a layer of O in threefold hollows (2×1)", "what_changes": "the inhibitor"}], "layer": "a layer of SiC₃H₉ and C₂H₆N from SiMe₃(NMe₂), held by Si–O bonds", "equation": "SiMe₃(NMe₂) → SiC₃H₉* + C₂H₆N*", "notation": "A star marks what is bound to the surface. The bonds to the face that are named or listed are only those of each molecule's largest fragment.", "method": {"slab": "The slab was cut from the bulk crystal, with 4 atomic layers. The lowest 2 are held at the bulk's places. Its pattern was then repeated in a wider cell. For this record DFT relaxed all but the 52 held atoms of the slab's 117 (Mo₁₀₄O₁₃), in a periodic cell of 13.70 by 14.32 Å at 112° (1.82 nm²) that is 25 Å high.", "dft": "Plane-wave PAW DFT, with a cutoff of 540 eV (around which the plane waves fade out), a 2×2 mesh of k-points shifted from Γ by 0.5 and 0.5 of a step, Gaussian smearing of 0.2 eV and a dipole correction. Each gas is one molecule in a box, at the same cutoff. Structures were converged on r²SCAN+rVV10's own forces, nearly always to 0.04 eV/Å, and to 0.1 unless a doubt says otherwise, by our optimiser, in which a learned potential only chooses the next point. Each energy is then a single point with a search for lower electronic states, magnetic ones included. The values in optB88-vdW, rev-vdW-DF2 and RPBE are such single points on r²SCAN+rVV10's structures, and not those methods' own minima or saddles. RPBE has no dispersion term, so can put a state that dispersion binds, as it does a large adsorbed molecule, far too high.", "form": "Its form is the product of a first reaction on the clean face: scission of its Si–NMe₂ bond. Our rule on r²SCAN+rVV10's rates picked it as the likeliest to last, of the forms that were calculated.", "search": "Molecules were added one at a time, from 261 starts in all, which the potential PET-MAD (PET-MAD-S 1.6, learned from r²SCAN without spin), with D3(BJ) added, relaxed and ranked. In that search each took the lowest site that was left, and the earlier ones kept theirs, though DFT may have preferred other sites at each coverage. The best were also annealed from 450 K with a second learned potential. At each listed coverage DFT took a few steps from the best few of each search, and relaxed the lowest. A lower packing may exist."}, "known_errors": ["This method's transition states missed our check against measurements: r²SCAN+rVV10 put 18 of 19, mostly of small molecules on silicon and metals, lower against the gas than experiments do, and was off by 0.38 eV on average (76% of their mean size, or 3.7 decades in a rate at 250 °C), and rev-vdW-DF2 by 0.30 eV (59%). A second check judged r²SCAN+rVV10's mean errors by pass marks that we fixed beforehand. Its measurements are mostly of small molecules, and its desorptions mostly of weakly bound ones, near 200 K. The 55 free-energy barriers to desorption from metals were 22% off, mostly too high, which passes, but is no better than guessing one value for all (rev-vdW-DF2 was 30% off, mostly too low, and misses). Without Au and Ag r²SCAN+rVV10's error is 32%, which would miss. The 31 on bare oxides and graphite were 18% off, which passes (rev-vdW-DF2 was 29% off, and misses). The 20 prefactors of desorption were 1.5 decades off, mostly too high, which only just passes, but is no better than guessing one value for all. The 16 free-energy barriers to a first reaction on metals were 26% off, mostly too low, which misses (rev-vdW-DF2 was 26% off, mostly too low, and misses). The 14 free-energy barriers to a layer's decomposition on metals were 51% off, mostly too high, which misses, and is no better than guessing one value for all (rev-vdW-DF2 was 50% off, and misses). The worst was four times too high, in a perfect layer that left its fragments no free site, and 3 more layers gave no value. The 10 chances that a precursor reacts at a collision were 4.2 decades off, too high in 8, which misses, and is no better than guessing one value for all (rev-vdW-DF2 was 4.0 decades off, too high in 8, and misses). About half of those references are our estimates from the dose that saturates a face, whereas the calculation is for its best site. The 12 chances that H₂ or CH₄ reacts at a collision with a metal were 1.6 decades off, too high in 12, which passes (rev-vdW-DF2 was 1.0 decades off, too high in 10, and passes). The 43 full layers' densities were 27% off, which misses. On metals the outcome was right for 42 of 43 molecules that react on heating, and 18 of 27 that leave whole, which misses. Another 5 of its slowest cases hadn't ended. No rate was checked for a precursor of Mo, Ru or Hf, on a native oxide, or for any precursor on a layer.", "Of 30 random early layers that were searched again, twice as hard and from another seed, 28 (nine on conductors) were compared in r²SCAN+rVV10, as the other two had since been given another form. The full layer's count changed in 10 (36%), by one molecule in seven and by two in three, so its density is rough. At the same coverage the mean energy of adding moved by 0.05 eV on average (4% of its mean size), either way. The first molecule's moved by over 0.1 eV in five, and by 0.69 eV (32%) at most.", "The pattern of O is borrowed from W(110).", "Every molecule takes one form, that of the first on the clean face, and counts only if it lies about as close to the face as that. Later reactions, such as further bonds to the face or cross-links, are left out, as are the barriers to adding each molecule. The cell holds a whole number of molecules, so the density comes in steps of 0.55 per nm². A real layer has disorder and gaps that so small a cell can't show.", "Energies are electronic ones, extrapolated to no smearing, with no zero-point, thermal or entropy terms and no spin–orbit coupling. They hold for this slab and coverage, and the slab's size wasn't varied for this case.", "These are calculated steps on ideal slabs, and no forecast of whether or where a film grows, even where the methods agree. A rule that we built on such steps called 22 of 50 published cases of selective deposition rightly (44%), where always saying “no selectivity” gets 25."], "doubts": ["Some of these results are doubtful; see the notes after them."], "coverages": {"about": "An energy of adding is the equation's, for each molecule that was added since the row before, and is negative where that is favourable. Heights are those of each molecule's top atom above the clean face's four highest heavy atoms. The hidden share and the widest opening (a circle's diameter) are of the molecules' van der Waals spheres, seen from straight above. The spacing is the mean distance to the nearest molecule's foot. Charges are Bader's, for each molecule's largest fragment. All but the energies are r²SCAN+rVV10's.", "in_order": [{"molecules": 0, "per_nm2": 0.0, "dipole_e_Å": -0.43, "work_function_eV": 5.19}, {"molecules": 1, "per_nm2": 0.6, "energy_of_adding_eV": {"r²SCAN+rVV10": -2.2, "rev-vdW-DF2": -1.95, "optB88-vdW": -2.1, "RPBE": -0.08}, "bonds_to_the_face": {"Si–O": {"for_each_molecule": 1.0, "mean_Å": 1.71}}, "heights_Å": [3.8], "spacing_Å": 13.7, "hidden_share": 0.3, "widest_opening_Å": 8.6, "charge_e": 0.85, "dipole_e_Å": 0.42, "work_function_eV": 4.34}, {"molecules": 2, "per_nm2": 1.1, "is": "the full layer", "bonds_to_the_face": {"Si–O": {"for_each_molecule": 1.0, "mean_Å": 1.7}}, "heights_Å": [3.8, 3.8], "spacing_Å": 6.5, "hidden_share": 0.6, "widest_opening_Å": 3.1, "charge_e": 0.84, "dipole_e_Å": 0.98, "work_function_eV": 3.79}, {"molecules": 3, "per_nm2": 1.7, "is": "one more than the full layer", "bonds_to_the_face": {"Si–O": {"for_each_molecule": 1.0, "mean_Å": 1.69}}, "heights_Å": [3.8, 4.0, 4.3], "spacing_Å": 5.4, "hidden_share": 0.82, "widest_opening_Å": 2.4, "charge_e": 0.83, "dipole_e_Å": 1.2, "work_function_eV": 3.56}]}, "full_layer": {"criterion": "By our own criterion the layer is full once further molecules would each gain over 0.6 eV less than the first, on average. That includes 0.1 eV, as its first molecule lies deeper than in the separate calculation on the clean face. The rest is the least limit that we use.", "molecules": 2, "per_nm2": 1.1, "count_by_each_method_among_the_listed_coverages": {"r²SCAN+rVV10": 2, "rev-vdW-DF2": 2, "optB88-vdW": 2, "RPBE": 2}}, "values": [{"quantity": "the energy of adding the first molecule", "eV": {"r²SCAN+rVV10": -2.2, "rev-vdW-DF2": -1.95, "optB88-vdW": -2.1, "RPBE": -0.08}, "agreement": "The slab's 3 methods with dispersion agree on the sign, and span 0.25 eV, or 11% of r²SCAN+rVV10's value. RPBE, without dispersion, has the same sign as r²SCAN+rVV10."}, {"quantity": "the mean energy of adding a molecule, up to the full layer", "eV": {"r²SCAN+rVV10": -2.17, "rev-vdW-DF2": -1.93, "optB88-vdW": -2.1, "RPBE": -0.03}, "agreement": "The slab's 3 methods with dispersion agree on the sign, and span 0.24 eV, or 11% of r²SCAN+rVV10's value."}], "notes": ["On a 3×3 mesh of k-points, r²SCAN+rVV10 moves the first molecule's energy by -0.02 eV (1%).", "On a 3×3 mesh of k-points, r²SCAN+rVV10 moves the full layer's mean energy by -0.02 eV (1%)."], "structure": {"about": "The full layer as r²SCAN+rVV10 relaxed it, in Å, without the hydrogens on carbon. The vacuum lies along +z.", "cell_in_the_plane": [[13.7, 0.0], [-5.41, 13.26]], "molecules": ["Si 3.47 2.37 15.77; C 3.87 0.62 16.25; C 4.82 3.56 16.26; C 1.85 2.88 16.55; C 10.67 2.16 15.30; N 9.68 2.90 14.52; C 8.73 3.44 15.50", "Si 1.73 8.67 15.77; C 0.33 7.55 16.25; C 3.31 8.07 16.54; C 1.42 10.44 16.26; C 7.23 9.59 15.49; N 8.20 9.04 14.53; C 9.19 8.33 15.34"], "atoms_of_the_face_that_they_are_bonded_to": "Mo 8.76 2.07 12.77; Mo 7.31 8.20 12.77; Mo 10.40 4.05 12.79; Mo 8.95 10.18 12.80; O 3.34 2.45 14.08; O 1.89 8.61 14.08"}, "notes_on_the_results": {"doubts": ["Its first molecule's energy is -2.20 eV in r²SCAN+rVV10, where the separate calculation of its reactions on the clean face gave -1.70, at another site or in another pose or cell."]}, "run_times": ["search for a layer's packing with the learned potential PET-MAD and D3(BJ), 4 runs (139 to 205 atoms): 302 to 956 s each on 32 vCPUs (AMD EPYC).", "r²SCAN+rVV10 relaxation, with the learned potential PET-MAD choosing the steps, 4 runs (117 to 183 atoms): 102 to 596 s each on 16 vCPUs (AMD EPYC, Intel Xeon).", "r²SCAN+rVV10 single point, with a search for lower electronic states, 6 runs (117 to 183 atoms): 687 to 3,663 s each on 16 vCPUs (AMD EPYC, Intel Xeon).", "anneals by molecular dynamics, and relaxations with a learned potential, and not DFT, 3 runs (139 to 183 atoms): 133 to 171 s each on one shared H100.", "r²SCAN+rVV10 start of a relaxation, with the learned potential PET-MAD choosing the steps, 15 runs (139 to 183 atoms): 210 to 1,957 s each on 16 vCPUs (AMD EPYC, Intel Xeon).", "r²SCAN+rVV10 relaxation of a molecule in the DFT code, with the learned potential PET-MAD choosing the steps (22 atoms): 44 s on 8 vCPUs (AMD EPYC).", "r²SCAN+rVV10 single point of a molecule in the DFT code, with a search for lower electronic states (22 atoms): 49 s on 8 vCPUs (AMD EPYC).", "search for a layer's weakest molecule with the learned potential PET-MAD and D3(BJ) (161 atoms): 34 s on 16 vCPUs (Intel Xeon).", "rev-vdW-DF2 single point, with a search for lower electronic states, 5 runs (117 to 183 atoms): 429 to 1,459 s each on 16 vCPUs (AMD EPYC, Intel Xeon).", "optB88-vdW single point, with a search for lower electronic states, 5 runs (117 to 183 atoms): 366 to 2,042 s each on 16 vCPUs (AMD EPYC, Intel Xeon).", "RPBE single point, with a search for lower electronic states, 5 runs (117 to 183 atoms): 394 to 696 s each on 16 vCPUs (AMD EPYC, Intel Xeon).", "rev-vdW-DF2 single point of a molecule in the DFT code, with a search for lower electronic states (22 atoms): 26 s on 8 vCPUs (AMD EPYC).", "optB88-vdW single point of a molecule in the DFT code, with a search for lower electronic states (22 atoms): 25 s on 8 vCPUs (AMD EPYC).", "RPBE single point of a molecule in the DFT code, with a search for lower electronic states (22 atoms): 50 s on 8 vCPUs (Intel Xeon).", "r²SCAN+rVV10 single point, with a search for lower electronic states, 3 runs (117 to 161 atoms): 912 to 3,004 s each on 32 vCPUs (AMD EPYC, Intel Xeon)."]}